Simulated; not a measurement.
{"formula": "KBa2PaS5", "space_group": "Immm", "property": "effective masses", "method": {"name": "r²SCAN+rVV10 without spin–orbit coupling or phonons, as the bare bands' conductivity masses, averaged over each edge's carriers at 300 K", "program": "The DFT code and BoltzTraP2 26.3.1"}, "notes": ["A carrier's mass is the harmonic mean over directions.", "The distance to the next band is the least at one k-point, among the states within 0.1 eV of the edge.", "In reality an actinide's 5f bands are much changed by spin–orbit coupling and by correlation, which are left out, so the figures for any edge that is made of them are only a rough guide.", "Coordinates of k are in the reciprocal axes of the conventional cell.", "The remaining notes are on the crystal's structure and ground state.", "Few compounds of Pa have been made, so a missing competing phase is likelier than usual.", "The gap in r²SCAN+rVV10 is typically 20 to 30% too narrow, by our tests.", "With spin–orbit coupling a gap in r²SCAN+rVV10 is usually too narrow, so it needn't be nearer the real one than the gap without."], "caution": "Some of these results are doubtful; see the notes after them.", "structure": {"cell": {"a": 5.165, "b": 7.542, "c": 14.871}, "sites": [["K", "2a", 0, 0, 0], ["Ba", "4j", 0.5, 0, 0.2882], ["Pa", "2c", 0.5, 0.5, 0], ["S", "2d", 0.5, 0, 0.5], ["S", "8l", 0, 0.2352, 0.3692]], "relaxed_in": "r²SCAN+rVV10", "starting_structure": "a calculated one from the Alexandria database"}, "values": {"electron_mass_mₑ": 4.2, "electron_masses_by_direction_mₑ": {"along a": 2.0, "along c": 8.0, "along b": 12}, "electron_density_of_states_mass_mₑ": 6.8, "effective_density_of_conduction_states_at_300_K_per_cm3": 4.4e+20, "conduction_bottom_at": "near k = (0.39, 0, 0)", "distance_to_the_next_conduction_band_eV": 0.01, "hole_mass_mₑ": 1.4, "hole_masses_by_direction_mₑ": {"along b": 0.53, "along a": 8.1, "along c": 13}, "hole_density_of_states_mass_mₑ": 3.7, "effective_density_of_valence_states_at_300_K_per_cm3": 1.8e+20, "valence_top_at": "zone-boundary point k = (0, 0, 1)", "distance_to_the_next_valence_band_eV": 0.37}, "ground_state": {"method": "r²SCAN+rVV10", "program": "dft", "energy_above_hull_meV_per_atom": 60, "magnetic_order": "none"}, "notes_on_the_results": {"on_the_method": {"known_error": "We have no test on bands as narrow as its electrons', whose masses depend strongly on the functional, and whose real carriers often hop as small polarons."}}, "run_times": {"this_property": ["r²SCAN+rVV10 single point with band energies, 2 runs (9 atoms, 45 k-points): 14 s (bands at 1 k-point) and 20 s (bands at 42 k-points) on 4 vCPUs (Intel Xeon).", "r²SCAN+rVV10 single point with band energies, 4 runs (9 atoms, 45 k-points): from 13 s (bands at 234 k-points) to 23 s (bands at 320 k-points) on 16 vCPUs (Intel Xeon), summing to 75 s.", "BoltzTraP2, band interpolation and Boltzmann transport (9 atoms, 7 bands, 487 irreducible k-points): 4 s on 4 vCPUs (AMD EPYC).", "Together these used 23 vCPU-minutes."]}}